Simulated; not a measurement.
{"formula": "GaSiPS", "space_group": "P3m1", "property": "Pockels effect", "method": {"name": "r²SCAN perturbation theory for χ⁽²⁾, the Raman tensors and the Born charges, and r²SCAN+rVV10 finite displacements for the vibrations at Γ, in a clamped cell at 0 K and at low optical frequency", "program": "The DFT code, with our own scripts for combining those by Veithen, Gonze and Ghosez's formula", "known_error": "In our tests on three crystals whose gaps in r²SCAN are under 1.5 eV, CdSe's r was 0.9 times the measured one, GaAs's 1.4 times, and CuCl's had the wrong sign."}, "notes": ["r is in Voigt's notation, with x along a and z along c. Symmetry gives the entries that aren't listed, and all change sign in the inverted crystal.", "Each largest value is over all polarisations of the light and directions of the field. The field's sense, which isn't given, is the one that makes r positive, and its parts' signs follow that.", "A field E changes the refractive index n by −n³rE/2.", "The remaining notes are on the crystal's structure and ground state.", "The gap in r²SCAN+rVV10 is typically 20 to 30% too narrow, by our tests."], "structure": {"cell": {"a": 3.557, "c": 7.755}, "sites": [["Ga", "1a", 0, 0, 0], ["Si", "1a", 0, 0, 0.3084], ["P", "1b", "1/3", "2/3", 0.4357], ["S", "1c", "2/3", "1/3", 0.8618]], "relaxed_in": "r²SCAN+rVV10", "starting_structure": "a calculated one from the Alexandria database"}, "values": {"largest_r_pm_per_V": 0.84, "largest_n3r_pm_per_V": 15.7, "largest_n3r_over_the_permittivity_along_the_field_pm_per_V": 1.87, "of_the_largest_r": {"light_polarised": "along c", "field": "along c", "electrons_part_pm_per_V": 1.4, "ions_part_pm_per_V": -0.56, "clamped_permittivity_along_the_field": 5.72, "vibrations_that_give_most": [{"frequency_cm-1": 343, "part_pm_per_V": -0.55, "kinetic_energy": "55% on S and 38% on Ga"}]}, "of_the_largest_n3r": {"light_polarised": "at θ = 69° from z and φ = −30° from x", "field": "at θ = 78° from z and φ = −30° from x", "refractive_index": 2.736, "r_pm_per_V": 0.77, "electrons_part_pm_per_V": 0.62, "ions_part_pm_per_V": 0.15, "vibrations_that_give_most": [{"frequency_cm-1": 299, "part_pm_per_V": 0.51, "kinetic_energy": "70% on S and 30% on Ga"}, {"frequency_cm-1": 476, "part_pm_per_V": -0.23, "kinetic_energy": "53% on Si and 47% on P"}]}, "r_pm_per_V": {"r33": 0.84, "r51": -0.55, "r22": -0.43, "r13": -0.31}, "electrons_parts_pm_per_V": {"r33": 1.4, "r51": -0.33, "r22": -0.47, "r13": -0.22}, "ions_parts_pm_per_V": {"r33": -0.56, "r51": -0.22, "r22": 0.04, "r13": -0.09}, "refractive_indices_for_light_polarised": {"across c": 2.819, "along c": 2.331}}, "ground_state": {"method": "r²SCAN+rVV10", "program": "dft", "energy_above_hull_meV_per_atom": 86, "magnetic_order": "none"}, "notes_on_the_results": {"notes": ["The electrons' response keeps r²SCAN's own gap, which is about 1.7 eV on its k-mesh, though a mesh can miss the band edges. The cell is clamped, as above its acoustic resonances, so the part that a piezoelectric strain adds is left out.", "The ratio of n³r to the clamped permittivity along the field is largest for about the same light and field as r."]}, "run_times": {"this_property": ["r²SCAN DFPT Raman tensors and χ⁽²⁾ with their ground state (4 atoms, 147 k-points, 1,014-point k-mesh for the density and further k-points of its own for the field's response): 76 s on 16 vCPUs (Intel Xeon).", "r²SCAN+rVV10 finite-difference Γ-point phonons with their ground state (4 atoms, 243 k-points): 22 s on 16 vCPUs (Intel Xeon).", "r²SCAN DFPT permittivity and Born charges with their ground state (4 atoms, 243 k-points, further k-points of its own for the field's response): 37 s on 4 vCPUs (Intel Xeon).", "Together these used 29 vCPU-minutes."]}}